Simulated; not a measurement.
{"formula": "Na", "space_group": "Im-3m", "property": "the elastic constants, and the bulk, shear and Young's moduli", "method": {"name": "small strains, starting from the crystal as relaxed in rev-vdW-DF2", "program": "VASP 6.6.1", "run_in": "rev-vdW-DF2", "as_run": ["VASP strained the relaxed crystal, in rev-vdW-DF2."], "in_general": "The cell is strained slightly along each independent direction, its atoms are relaxed, and the elastic constants are read from the stresses, in the ground state's own method and magnetic order. The moduli are Hill's means for a dense polycrystal at 0 K. They say how a perfect crystal gives at first, and nothing of when it yields or breaks. Our DFT code, VASP or ABINIT gives the forces and stresses, and our own scripts fit the constants to them. Outside our DFT code they also relax the atoms, and they correct VASP's stress for its cutoff."}, "notes": ["VASP strained the relaxed crystal, in rev-vdW-DF2."], "caution": "Some of these results are doubtful; see the notes after them.", "structure": {"cell": {"a": 4.171}, "sites": [["Na", "2a", 0, 0, 0]], "relaxed_in": "rev-vdW-DF2", "starting_structure": "a measured one from the Crystallography Open Database"}, "values": {"bulk_modulus_in_GPa": 7.8, "shear_modulus_in_GPa": 2.7, "Young's_modulus_in_GPa": 7.4}, "notes_on_the_results": {"notes": ["Elastic constants in GPa (atoms relaxed under strains of about 2%): C₁₁ = 8.7, C₁₂ = 7.4, C₄₄ = 6.3.", "A polycrystal, by Hill's mean: bulk modulus 7.8 GPa, shear modulus 2.7 GPa, Young's modulus 7.4 GPa, Poisson's ratio 0.34. The crystal is so anisotropic that the mean is only a rough guide, since Reuss's and Voigt's bounds put the shear modulus between 1.5 and 4.0 GPa."]}, "run_times": {"this_calculation": ["The learned potential PET-OMat, finite-difference Hessian to precondition DFT's relaxation, 2 runs (1 atom): 1 s each on 4 vCPUs (Intel Xeon).", "VASP, rev-vdW-DF2 relaxation in a fixed cell for the elastic constants, 2 runs (1 atom, 23×23×23 k-mesh, 1 step): 84 s to 3.5 min each on 4 vCPUs (AMD EPYC).", "Together these used 20 vCPU-minutes."]}}